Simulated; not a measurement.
{"property": "core-level binding energies and their shifts (XPS)", "surface": "amorphous Al₂O₃ with 7.2 OH per nm²", "species": "SiI4 (silicon tetraiodide), adsorbed whole. Its Si is bonded to 1 O of the surface. It accepts 2 hydrogen bonds.", "structure_from": "r²SCAN+rVV10 in our DFT code relaxed it, after a search with a learned potential. It's the lowest structure found in which the adsorbate stays whole, but the search also met a lower product of a reaction. In that functional it lies at -0.82 eV from the clean slab and the free adsorbate.", "series": ["Core levels after adsorption of the compounds SiX4 on amorphous Al₂O₃ with 7.2 OH per nm², changing the ligands", "Core levels after adsorption of the compounds MI4 on amorphous Al₂O₃ with 7.2 OH per nm², changing the central atom M", "Core levels after adsorption of SiI4 on hydroxylated amorphous oxides, changing the oxide"], "slab": "The slab was cut from a glass that the learned potential PET-MAD-S 1.6 quenched from the melt, and that r²SCAN+rVV10 relaxed to zero stress. Its lower part is held, and carries three split water molecules. That potential placed the water, and annealed the slab, and r²SCAN+rVV10 then chose among several forms. Here its cell has 36 Al, 61 O, 14 H, Si and 4 I in all, on 1.11 nm², which makes 0.90 of the added species per nm². This is one patch of 1.1 nm² of one glass, whose sites differ from each other and from other patches'. The clean face is metastable, as a rearranged form of a slab of 111 atoms lies about 1.0 eV lower in r²SCAN+rVV10.", "definition": "A binding energy is the energy that takes one electron out of that atom's core shell, with the other electrons relaxed and the nuclei held, as in the main line of an X-ray photoelectron spectrum (XPS). It counts from the clean face's vacuum level, with the substrate's own lines held where they are on the clean face, as spectra are aligned in practice. A measured spectrum counts from the sample's Fermi level, and so lies several eV lower, so it's the distances between the lines here, the substrate's included, that compare with one. A shift is this line less the other, so that a positive one is a higher binding energy. Its initial-state part is the change in the depth of the shell's Kohn–Sham level without a hole, and its final-state part is the rest, which is negative where the hole is better screened. Satellites, multiplets and vibrations are left out.", "method": "Plane-wave PAW DFT in VASP 6.6.1, in r²SCAN, HSE06 and PBEsol, all on that one structure, with a cutoff of 450 eV, real-space projectors, Gaussian smearing of 0.05 eV, the Γ point, and the Coulomb kernel cut off across the vacuum. The PAW files are Al_GW, O, H, Si_GW and I. Each energy is the difference of two self-consistent total energies, with and without the hole (ΔSCF). The hole is spherical and has no spin, and the rest of the core is frozen. The runs have no spin. The electron leaves the slab. Our own classical correction turns the thin slab, with a hole in every cell, into a thick solid with one hole. It treats the hole as a charge in a layered dielectric (after Komsa and Pasquarello, Phys. Rev. Lett. 110, 095505, 2013), whose permittivity is the slab's own answer to a field in r²SCAN. With a hole the bands' fillings are held, with few or no empty bands, so VASP's warnings of too few bands and of their order are expected. The energy is minimised until a step gains under 3 meV, or for at most 16 steps (twice, if those still gain over 30), in PBEsol from the ground state's orbitals, and then in each other functional from the last one's. That aims at the state which grows out of the ground state, though where the hole pulls an empty level down, electrons can drift into it. Charges are Bader's, from critic2, and count the hole's own. They're only a rough guide to a shift, since a hole makes its atom's basin swell, and the border between two atoms of one element moves easily. So a species' gain of Bader electrons overstates what the hole draws from the slab, most of all where its atom is bonded to the surface. A bond here is a distance within about 0.4 Å of the sum of two covalent radii.", "scale": "The calculation gives only differences, so each functional is made to match one measured line of each element, which no shift depends on: Si 2p3/2 at 107.1 eV in SiH4 gas (our estimate from the 107.3 eV that Ozaki et al., 2016 give for Si 2p, which we take for the doublet's centre); I 3d5/2 at 627.56 eV in HI gas (as given by Beach, 1985); O 1s at 539.9 eV in H2O gas (as given by Ozaki et al., 2016); Al 2p3/2 at 72.7 eV from the Fermi level in aluminium (as given by Preobrajenski et al., 2021), with HSE06 made to match r²SCAN on AlCl3 gas instead. ", "known_errors": "Our lab check was on OH, water and small molecules on oxides, half of them on TiO₂. r²SCAN missed 14 measured shifts between two lines of one element in one sample by 0.30 eV on average, or 11% of their mean size (HSE06 by 0.31 eV and PBEsol by 0.29 eV), and by 1.1 at most, and had the right sign in 14 of the 14 of 0.2 eV or more. It missed 4 distances between lines of unlike elements by 0.34 eV on average, or 0.16% (HSE06 by 0.26 eV and PBEsol by 0.53 eV), and by 0.5 at most. That met our own marks. It had no case like this one, with such a species on this sort of substrate, so these values' errors may be larger. The scale of Al is set in a metallic crystal, and carries over to other materials less well. On such scales r²SCAN's binding energies of gases were off from measurements by -0.1 to +0.1 eV for Sn, -1.2 to -0.3 eV for Ti, -1.1 to -0.3 eV for Cr, +0.3 to +0.4 eV for Fe and +0.2 to +0.9 eV for Co (at most 0.3%), and no other element was tested. A distance between such a line and another element's has that error too, and shifts between like compounds should be surer. On the molecules by which we chose the PAW files, r²SCAN's shifts differed on average from those of all-electron PySCF, whose whole core relaxes, by 0.18 eV for Si (7%; 6 molecules; 0.11 eV in the final-state part alone), 0.05 eV for I (1%; 3 molecules; 0.32 eV in the final-state part alone), 0.03 eV for O (2%; 8 molecules; 0.05 eV in the final-state part alone) and 0.15 eV for Al (6%; 6 molecules; 0.09 eV in the final-state part alone). In tests on a few insulators and semiconductors, a line moved by 0.03 eV on average and 0.16 at most with the holes twice as far apart, at the same coverage (21 holes, in PBEsol); by 0.03 eV on average and 0.10 at most with a thicker slab (9 holes, in PBEsol); by 0.01 eV on average and 0.08 at most with a finer k-mesh (15 holes, in PBEsol); by 0.03 eV on average and 0.13 at most with a cutoff of 600 eV and exact projectors (9 holes, in r²SCAN). Between our thin slabs of one compound, the distance of the substrate's own lines from each other varies by up to about 0.4 eV (0.7 in SrTiO₃). No shift of a surface species from a free molecule was checked against measurements, and such a one also has the error of the face's vacuum level. The lines are for this coverage, and include the field of the species in the other cells. In three PBEsol tests outside metals, a quarter of the coverage moved a line by 0.14 to 0.37 eV, or 14 to 27% of the species' change to the vacuum level. A line also depends on its structure: bonds 0.02 Å shorter moved one molecule's Hf 4f by 0.22 eV.", "substrate": {"about": "Its own lines are of a hole on one atom near the clean slab's middle, which is only 5 Å under its outermost atoms, moved by their initial-state shifts to the mean of that element's atoms there.", "binding_energy_eV": {"Al 2p3/2": {"r²SCAN": 79.2, "HSE06": 79.16, "PBEsol": 78.93}, "O 1s": {"r²SCAN": 536.03, "HSE06": 535.99, "PBEsol": 536.04}}, "standard_deviation_of_those_atoms'_levels_in_r²SCAN_eV": {"Al": 0.38, "O": 0.44}, "electronic_permittivity_in_the_slab's_middle_in_r²SCAN": 2.8, "change_of_the_vacuum_level_from_the_clean_face's_in_r²SCAN_eV": 1.45}, "lines": [{"line": "Si 2p3/2", "atom": "Si1", "which_is": "Si in SiI4, bonded to 4 I, and to O of the surface", "atoms_like_it_with_itself": 1, "bond_lengths_ang": {"I": [2.53, 2.54, 2.55, 2.58], "surface O": [1.84]}, "height_over_the_clean_face's_outermost_heavy_atom_ang": 1.2, "binding_energy_eV": {"r²SCAN": 107.1, "HSE06": 107.25, "PBEsol": 106.96}, "shifts": [{"from": "free SiI4's Si bonded to 4 I", "eV": {"r²SCAN": -1.69, "HSE06": -1.65, "PBEsol": -1.75}, "initial-state_part_in_r²SCAN_eV": -0.88, "final-state_part_in_r²SCAN_eV": -0.81}], "in_r²SCAN": {"bader_charge_without_and_with_the_hole_e": [1.96, 0.83], "species'_gain_of_bader_electrons_with_the_hole": 0.25, "correction_for_the_hole's_images_already_included_eV": 3.19}}, {"line": "I 3d5/2", "atom": "I2", "which_is": "I in SiI4, bonded to Si", "atoms_like_it_with_itself": 1, "bond_lengths_ang": {"Si": [2.58]}, "height_over_the_clean_face's_outermost_heavy_atom_ang": 3.6, "binding_energy_eV": {"r²SCAN": 623.48, "HSE06": 623.48, "PBEsol": 623.52}, "shifts": [{"from": "free SiI4's I bonded to Si", "eV": {"r²SCAN": -3.03, "HSE06": -3.05, "PBEsol": -2.99}, "initial-state_part_in_r²SCAN_eV": -2.11, "final-state_part_in_r²SCAN_eV": -0.92}], "in_r²SCAN": {"bader_charge_without_and_with_the_hole_e": [-0.46, 0.12], "species'_gain_of_bader_electrons_with_the_hole": 0.11, "correction_for_the_hole's_images_already_included_eV": 3.3}}, {"line": "I 3d5/2", "atom": "I3", "which_is": "I in SiI4, bonded to Si", "atoms_like_it_with_itself": 3, "bond_lengths_ang": {"Si": [2.54]}, "hydrogen_bonds": ["accepted from O, 2.76 Å from the H"], "height_over_the_clean_face's_outermost_heavy_atom_ang": 1.0, "binding_energy_eV": {"r²SCAN": 624.42, "HSE06": 624.42, "PBEsol": 624.4}, "shifts": [{"from": "free SiI4's I bonded to Si", "eV": {"r²SCAN": -2.1, "HSE06": -2.11, "PBEsol": -2.11}, "initial-state_part_in_r²SCAN_eV": -1.22, "final-state_part_in_r²SCAN_eV": -0.88}], "in_r²SCAN": {"bader_charge_without_and_with_the_hole_e": [-0.49, 0.1], "species'_gain_of_bader_electrons_with_the_hole": 0.12, "range_of_the_like_atoms'_initial-state_shifts_from_this_one_eV": [-0.1, 0.13], "correction_for_the_hole's_images_already_included_eV": 3.17}}, {"line": "O 1s", "atom": "O4", "which_is": "surface O bonded to H and Al, and to Si of the species", "atoms_like_it_with_itself": 1, "bond_lengths_ang": {"H": [0.97], "Al": [1.93], "species Si": [1.84]}, "height_over_the_clean_face's_outermost_heavy_atom_ang": -0.5, "binding_energy_eV": {"r²SCAN": 537.24, "HSE06": 537.21, "PBEsol": 537.2}, "shifts": [{"from": "the substrate's own line", "eV": {"r²SCAN": 1.21, "HSE06": 1.22, "PBEsol": 1.15}, "initial-state_part_in_r²SCAN_eV": 1.16, "final-state_part_in_r²SCAN_eV": 0.05}], "in_r²SCAN": {"bader_charge_without_and_with_the_hole_e": [-1.55, null], "correction_for_the_hole's_images_already_included_eV": 3.09}}], "agreement_of_the_functionals": {"shifts_whose_sign_they_agree_on": 4, "shifts_whose_sign_they_disagree_on": 0, "their_mean_span": "0.06 eV, or 3% of the shifts' mean size"}, "clean_face's_top_atoms'_binding_energies_in_r²SCAN_eV": ["O bonded to H and 2 Al, 1.3 Å deep: 537.32", "O bonded to H and 2 Al, 2.4 Å deep: 537.54", "O bonded to H and Al, 0.0 Å deep: 536.31", "O bonded to H and Al, 0.5 Å deep: 537.19", "O bonded to H and 3 Al, 2.9 Å deep: 537.35", "O bonded to 3 Al, 2.8 Å deep: 535.97", "O bonded to 3 Al, 2.8 Å deep: 536.76", "O bonded to 2 Al, 2.5 Å deep: 535.84"], "structure": {"about": "In Å, with z along the outward normal. The atoms with lines are numbered, and the rest of the species and the slab's nearest atoms follow.", "cell_ang": [[10.363, 0.0, 0.0], [-0.074, 10.699, 0.0], [0.0, 0.0, 25.0]], "atoms": ["Si1 0.00 0.00 0.00", "I2 -0.12 0.97 2.39", "I3 2.51 0.33 -0.20", "O4 0.07 -0.75 -1.68", "I -0.95 -2.25 0.73", "I -1.42 1.86 -0.96", "H 0.24 -1.69 -1.54", "Al -0.16 -0.61 -3.59", "H 1.23 0.95 -2.56", "H -2.27 -0.33 -2.53", "O 0.48 -2.37 -3.62", "O 0.99 0.87 -3.50", "O -2.00 -0.86 -3.30", "H -4.23 0.67 -0.97", "O -3.29 4.31 -1.23", "O -4.78 0.45 -1.73", "H -2.87 5.10 -0.91"]}, "run_times": ["the ground state of a slab in VASP, in PBEsol and then r²SCAN and then HSE06, with its answer to a field (116 atoms): 757 s on 16 vCPUs (AMD EPYC).", "a core hole of a slab in VASP, in PBEsol and then r²SCAN and then HSE06, 4 runs (116 atoms): 443 to 786 s each on 16 vCPUs (AMD EPYC)."]}